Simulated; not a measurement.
{"fragment": "SiHCH3", "formula": "SiCH4", "face": "hexagonal MoSi₂(10-11)", "about": "Part of a network of reactions for the thermal atomic layer deposition of MoSi2 on itself. The slab was cut from the crystal at rev-vdW-DF2's lattice (a = 4.612, c = 6.600 Å), and is 6.8 Å thick, with its lowest 45% of atoms held and Si outermost. In rev-vdW-DF2 it had the lowest surface energy, by only 0.7%, of 24 endings of 6 low-index faces that aren't polar, each in its smallest cell, at chemical potentials midway between those of the film's equilibria with its two neighbouring solids. In rev-vdW-DF2's tests of this slab with Cl, CO and an adatom, a finer k-mesh than the energies' moved an energy of adsorption by up to 0.02 eV (1.5%), a wider cell (where the site was the same) by 0.02 eV (1.3%), and more held layers by 0.03 eV (2.0%), where the percentages are of those energies' mean size. The solid MoSi2 of a cycle's reactions is the usual form, against which this one's static energy is +0.028 eV an atom in rev-vdW-DF2. The film is taken to be this form of the crystal, though it may grow in another, or be amorphous.", "method": "Plane-wave PAW DFT. rev-vdW-DF2 made the structures and vibrations, from starts that learned potentials proposed, and r²SCAN+rVV10, optB88-vdW and RPBE are single points on those structures. optB88-vdW is close kin to rev-vdW-DF2, so their agreement shows little, and RPBE has no dispersion, so it binds large fragments too weakly. A star marks what is adsorbed. Each fragment is alone in its cell on a clean face, where a film that grows is crowded and rough. Energies are electronic, with no zero-point energy unless they say so. The slab is Mo18Si42, with its lowest 27 atoms held, in a cell of 1.07 nm² by 22.5 Å, with a dipole correction. Its k-mesh is 2×2 shifted for structures and 3×3 for energies, which are extrapolated from a Gaussian smearing of 0.2 eV. Each energy had a search for lower electronic states. rev-vdW-DF2's also tested for a magnet, and the other methods have spin only where it found one. Free molecules and solids were relaxed in rev-vdW-DF2 too, in cells and meshes of their own, and each method has one cutoff for them and the slab. Atoms count as bonded within 1.22 times the sum of their covalent radii plus 0.1 Å, and hollows of different stacking aren't told apart. Wavenumbers are with the slab held still, so by the reduced mass the stretch of a bond to one of its atoms is too low, by up to about half where that atom is much the lighter.", "search": "The learned potential PET-MAD relaxed 40 starts, which were made by docking it at random sites. It then tried 16 changes to the lowest. Another learned potential relaxed 96 more starts. DFT relaxed 5 of the proposed structures.", "known_errors": ["Against 9 binding energies of H, O and small molecules on Ru, Rh and Ir, derived from measurements, the mean absolute error was 0.33 eV (29% of the mean size) in rev-vdW-DF2, 0.49 (43%) in r²SCAN+rVV10, 0.33 (29%) in optB88-vdW and 0.29 (25%) in RPBE. In rev-vdW-DF2, all of them were too strong. RPBE's error is mostly that of NH₃ and two alkanes, which it binds too weakly or not at all. In rev-vdW-DF2, 7 differences between them of over 0.2 eV (0.61 on average) were 25% off, and 100% had the right sign. So rev-vdW-DF2 missed our pass mark (0.2 eV and 25%, with differences under 50% off and 85% right in sign). Trends between faces are barely tested. No measured case had a halogen, a precursor or a large ligand, or was on Mo or a compound.", "A random 75 early fragments were searched again, about three times as hard and from another seed. In rev-vdW-DF2 that found a state over 0.1 eV lower (3% of a mean formation energy) in 6 of them, by at most 0.8 eV. The larger ones among them had had about 50 to 65 starts on PET-MAD, where later ones have 112."], "first_starts_that_became_something_else_on_PET-MAD": {"SiCH3* + H*": 4}, "formation_energy_eV": {"reaction": "CH4(g) + SiH4(g) → SiHCH3* + 2 H2(g)", "rev-vdW-DF2": -0.69, "r²SCAN+rVV10": -0.73, "optB88-vdW": -0.51, "RPBE": -0.03, "range": "0.70 eV, 143% of their mean size (0.22 eV without RPBE)", "signs": "too near zero to tell"}, "in_rev-vdW-DF2": {"bonded": "Si to 2 Mo and 2 Si; H to 1 Mo", "bonds_to_the_slab_Å": {"Si5–Si(s)": [2.47, 2.68], "Si5–Mo(s)": [2.49, 2.71], "H6–Mo(s)": [1.79]}, "own_bonds_Å": {"C1–H2": 1.1, "C1–H3": 1.1, "C1–H4": 1.1, "C1–Si5": 1.88, "Si5–H6": 1.84}, "bader_charge_e": -0.08, "bader_charges_e": {"C1": -0.71, "H2": 0.03, "H3": 0.03, "H4": 0.03, "Si5": 0.92, "H6": -0.38}, "work_function_eV": {"clean": 5.07, "with_it": 4.58}, "d_band_centre_of_the_bonded_atoms_when_clean_eV": -0.19, "largest_move_of_a_slab_atom_Å": 0.42, "wavenumbers_cm-1": "90 103 135 184 210 243 452 618 690 737 769 1222 1389 1396 1621 2939 3018 3034", "poses_and_their_eV_above_it_on_the_structures_mesh": [["Si to 2 Mo and 2 Si; H to 1 Mo", 0.0], ["Si to 1 Mo and 1 Si", 0.06], ["Si to 1 Mo and 1 Si", 0.08], ["Si to 1 Mo and 2 Si", 0.24], ["Si to 2 Si", 0.35]], "structure_Å": "C1 0.00 0.00 2.35; H2 -0.13 -1.04 2.67; H3 1.05 0.28 2.50; H4 -0.63 0.65 2.97; Si5 -0.46 0.20 0.53; H6 -0.34 2.03 0.65; Mo(s) 0.92 -0.78 -1.59; Mo(s) -0.41 2.05 -1.14; Si(s) -1.20 -2.11 -0.60; Si(s) -2.87 0.52 0.07"}, "run_times": ["a search for a fragment's poses with the learned potential PET-MAD (66 atoms): 124 s on 16 vCPUs (AMD EPYC).", "relaxations with a learned potential, and not DFT (66 atoms): 20 s on one shared H100.", "rev-vdW-DF2 relaxation of a slab, 6 runs (60 to 66 atoms): 35 to 113 s each on 16 vCPUs (AMD EPYC, Intel Xeon).", "rev-vdW-DF2 single point on a slab, with a search for lower electronic states, 4 runs (60 to 66 atoms): 17 to 269 s each on 16 vCPUs (AMD EPYC).", "r²SCAN+rVV10 single point on a slab, with a search for lower electronic states, 2 runs (60 to 66 atoms): 61 to 98 s each on 16 vCPUs (AMD EPYC).", "optB88-vdW single point on a slab, with a search for lower electronic states, 2 runs (60 to 66 atoms): 24 to 101 s each on 16 vCPUs (AMD EPYC, Intel Xeon).", "RPBE single point on a slab, with a search for lower electronic states, 2 runs (60 to 66 atoms): 34 to 38 s each on 16 vCPUs (Intel Xeon).", "rev-vdW-DF2 force constants of an adsorbate by finite differences in the DFT code (66 atoms): 312 s on 16 vCPUs (AMD EPYC)."]}